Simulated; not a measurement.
{"formula": "PuPoO4", "space_group": "I4_1/amd", "property": "magnetic ordering temperature, exchange couplings and magnons", "method": {"name": "r²SCAN+U (U = 1 eV on Pu) fit to collinear orders' energies, with a classical Monte Carlo", "program": "The DFT code and UppASD 6.0.2", "known_error": "Our tests had too few crystals with such spins to give its error."}, "notes": ["The couplings are from the energies of collinear orders, with the relaxed crystal held. 12 runs were made, in cells of up to 24 atoms. The k-meshes have 30 to 75 points. The order's distortion, which is averaged out of the structure, is left out of these runs too. It lowers the calculated order, so the model can understate that order's stability and its ordering temperature.", "The Curie–Weiss temperature is much rougher than an ordering temperature, and can have the wrong sign where couplings compete.", "With the same couplings, quantum spins S would have mean-field and Curie–Weiss temperatures (S + 1)/S times as large as these classical ones.", "With a U the couplings and magnons may still be too strong. Classical spins order too low, which can hide that in the temperature.", "The remaining notes are on the crystal's structure and ground state.", "Nearly all the compounds of Po from which the hull is built are copies of like elements' compounds, so a missing competing phase is likelier than usual.", "r²SCAN+U can choose the wrong magnetic order, or give one to a crystal that really has none."], "caution": "Some of these results are doubtful; see the notes after them.", "values": {"curie_temperature_K": null}, "structure": {"origin_choice": 2, "cell": {"a": 5.429, "c": 10.848}, "sites": [["Pu", "4a", 0, 0.75, 0.125], ["Po", "4b", 0, 0.25, 0.375], ["O", "16f", 0.2494, 0, 0]], "relaxed_in": "r²SCAN+U (U = 1 eV on Pu)", "starting_structure": "a calculated one, made by putting other elements into a structure from the Materials Project or the Crystallography Open Database, with its cell estimated from like compounds, by learned potentials and a fit to DFT's volumes"}, "ground_state": {"method": "r²SCAN+U", "program": "dft", "energy_above_hull_meV_per_atom": 39, "magnetic_order": "ferromagnetic"}, "notes_on_the_results": {"notes": ["The fit is too poor for any of the figures below to be given as a value. Such a misfit comes from couplings of more than two spins, from orbitals that are filled differently in different orders, or from longer couplings than could be fitted.", "They are fitted to E = −Σ J e·e over pairs of unit vectors, so a positive J favours parallel spins. There are 5 couplings, out to 7.7 Å, which take in those of longer bonds. Of the couplings, 2 are too small to tell from none, and taken as none. The fit misses the energies by 0.57 meV per spin, where those energies span 5.6 meV per spin. The spins are Pu 4.0 μB, by the orders' net moments. Spin–orbit coupling is left out, and the functional describes the f moments of Pu badly, so what follows may be far from the truth.", "The chief couplings in meV, each with the first atom's number of such neighbours: Pu–Pu +1.54 (4 at 3.84 Å), +0.34 (8 at 6.65 Å), −0.27 (8 at 6.65 Å).", "All of one atom's couplings add up to: Pu +6.74 meV.", "In the model this order is stable against every small turn, so no spiral, canting or other order lies lower.", "In a classical Monte Carlo (UppASD) it orders at 15 K, against 26 K in mean field. The Curie–Weiss temperature is +26 K for these classical spins.", "Magnons, by UppASD's linear spin-wave theory without anisotropy: their band is 5.5 meV wide, and the stiffness D of ħω = Dq² is 2.8 meV Å², the geometric mean of three principal values that run from 0.90 to 27. That is an exchange stiffness A of 0.06 pJ/m.", "The remaining notes are on the crystal's structure and ground state.", "The ground state's moments on plutonium are the spins alone, without the orbital moments that spin–orbit coupling brings. The real moments on plutonium, and their order, may be quite different, or they may vanish.", "An order of the f orbitals shifts atoms by up to 0.04 Å, which is averaged out in the structure that is given."]}, "run_times": {"this_property": ["r²SCAN+U single point, 11 runs (spin-polarised): from 2.5 min (12 atoms, 75 k-points) to 10 min (24 atoms, 36 k-points) on 4 vCPUs (Intel Xeon), summing to 76 min.", "r²SCAN+U single point (24 atoms, 36 k-points, spin-polarised): 39 s on 16 vCPUs (Intel Xeon).", "UppASD, classical Heisenberg Monte Carlo temperature scan with the model's ground state and spin waves (2 spins and 20 couplings per cell, supercells of some thousands of spins): 19 s on 16 vCPUs (AMD EPYC).", "Together these used 5.3 vCPU-hours."]}}